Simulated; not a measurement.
{"formula": "K2Pd(SO4)2", "space_group": "P-1", "property": "refractive index and optical absorption", "method": {"name": "r²SCAN by independent particles, moved to HSE06's gap, without excitons, local fields, phonons or spin–orbit coupling", "program": "dft", "known_error": "In our tests on 54 crystals with direct gaps over 1.2 eV, it missed the refractive index measured below the gap by 3% on average, while Abbe numbers were about a quarter too high, and absorption near the edge was often only half the measured."}, "notes": ["If this gap lies between the filled and the empty d levels of Pd, excitations within that shell can absorb light far below it.", "The onsets share the error of HSE06's gap. We have no test on such crystals, and in our tests on nine compounds of Pd, Pt or Ir without moments, none an oxide, fluoride or chloride, HSE06 missed the measured gap by 0.3 eV on average, either way.", "Coordinates of k are in the reciprocal axes of the conventional cell.", "The remaining notes are on the crystal's structure and ground state.", "In our tests on compounds of Rh, Ir, Pd, Pt or Au with oxygen or a halogen, the gap in r²SCAN was typically 30 to 50% narrower than HSE06's, which may itself be too wide."], "caution": "Some of these results are doubtful; see the notes after them.", "values": {"refractive_index_at_long_wavelengths": 1.62, "electronic_permittivity": 2.61, "refractive_index_at_589_nm": 1.65, "refractive_index_at_589_nm_by_polarisation": {"at 22° from c": 1.54, "at 27° from b": 1.68, "at 22° from a": 1.72}, "birefringence_at_long_wavelengths": 0.153, "birefringence_at_589_nm": 0.186, "abbe_number": 28, "onset_of_direct_absorption_at_1_per_μm_eV": 3.77, "onset_above_band_gap_eV": 0.05, "onset_of_direct_absorption_at_10_per_μm_eV": 5.06, "direct_absorption_at_589_nm_per_μm": 0, "efficiency_of_an_ideal_solar_cell_0.5_μm_thick_by_direct_absorption_percent": 0.3}, "structure": {"cell": {"a": 4.935, "b": 6.888, "c": 7.079, "alpha": 75.77, "beta": 83.42, "gamma": 68.19}, "sites": [["K", "2i", 0.3459, 0.3226, 0.2968], ["Pd", "1a", 0, 0, 0], ["S", "2i", 0.3942, 0.2599, 0.7961], ["O", "2i", 0.2124, 0.2058, 0.9745], ["O", "2i", 0.2461, 0.4787, 0.6887], ["O", "2i", 0.336, 0.7371, 0.122], ["O", "2i", 0.4669, 0.1025, 0.677]], "relaxed_in": "r²SCAN", "starting_structure": "a guess, made by putting other elements into another crystal's structure, and relaxing or resizing it with learned potentials"}, "ground_state": {"method": "r²SCAN", "program": "dft", "energy_above_hull_meV_per_atom": 0, "magnetic_order": "none"}, "notes_on_the_results": {"notes": ["Every transition is moved up by 1.64 eV, which makes the least direct gap 3.74 eV, as in HSE06. The band gap in HSE06 is 3.71 eV, and without phonons nothing is absorbed between the two.", "The transition across r²SCAN's least direct gap, at the zone-boundary point k = (0.5, 0, 0), is forbidden or nearly so: its Kane energy 2|p|²/m is under 0.01 eV. No transition at that point up to 3.0 eV higher has a mean Kane energy of 1 eV.", "Some polarisation reaches 1 per μm at 3.74 eV, but from 6.36 to 6.83 eV none does, and only at 7.16 eV do they all. The first polarisation lies along a and the last at 21° from c, 83° apart. In between, the strongest absorption falls back to 0.00 per μm, at 6.53 eV.", "Up to 11 eV, the mean ε₂, smoothed by 0.1 eV, has peaks of 0.71 at 4.1 eV, 2.5 at 5.2 eV, 1.8 at 7.0 eV and 0.97 at 7.8 eV.", "A weaker band lies below the main absorption, and the onset at 1 per μm may be either's."]}, "run_times": {"this_property": ["HSE06 single point with band energies (13 atoms, 48 k-points, bands at 5 k-points): 35 s on 16 vCPUs (Intel Xeon).", "r²SCAN single point with independent-particle optics (13 atoms, 80 k-points, 40-point k-mesh for the optics, 98 bands, k·p interpolation between the k-points): 29 s on 4 vCPUs (AMD EPYC).", "r²SCAN single point with independent-particle optics (13 atoms, 80 k-points, 1 k-point for the optics, 25 empty bands): 13 s on 4 vCPUs (AMD EPYC).", "Together these used 12 vCPU-minutes."]}}